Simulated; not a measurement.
{"formula": "CdInAsS", "space_group": "R3m", "property": "point defect", "of": {"defect": "Li on Cd's site"}, "method": {"name": "DD-RSH-CAM supercell at one k-point, with the atoms held where r²SCAN+rVV10 left them after a search in PBEsol, and corrected for its size", "program": "VASP 6.6.1, with our DFT code for the band gap and the permittivities, and pydefect 0.10.1 for the correction", "known_error": "Four deep acceptors' levels were 0.4 to 1.2 eV deeper than measured."}, "notes": ["Charges from +1 to −1 were calculated, in a supercell of 48 atoms whose images lie 11.2 Å apart. There, at one mean-value k-point, away from Γ, VASP relaxed nine defect structures with PBEsol, and then, with r²SCAN+rVV10, the best at each charge that the defect held. A relaxation stops, often at its first step in the second functional, once it is predicted to gain under 4 meV more in the first or 8 meV in the second, and that gain is counted. One that runs out of steps may have up to 50 meV left. The size correction (after Kumagai and Oba) uses a static permittivity of 11.4 to 12.4 by axis.", "Only the nearest neighbours are listed, so longer bonds may be left out.", "A shallow level's depth isn't the hybrid's own, since the model takes its mass and permittivity from the study in r²SCAN."], "caution": "Some of these results are doubtful; see the notes after them.", "values": {"host_band_gap_eV": 1.09, "stable_charges": [0, -1], "transition_levels": [{"charges": "0/-1", "above_valence_band_eV": 0.04, "below_conduction_band_eV": 1.06, "kind": "shallow acceptor"}]}, "structure": {"cell": {"a": 4.232, "c": 20.628}, "sites": [["Cd", "3a", 0, 0, 0], ["In", "3a", 0, 0, 0.4981], ["As", "3a", 0, 0, 0.8733], ["S", "3a", 0, 0, 0.3753]], "relaxed_in": "r²SCAN+rVV10", "starting_structure": "a calculated one, made by putting other elements into a structure from the Materials Project or the Crystallography Open Database and relaxing it with the learned potential PET-OMat"}, "ground_state": {"method": "r²SCAN+rVV10", "program": "our DFT code", "energy_above_hull_meV_per_atom": 20, "magnetic_order": "none"}, "notes_on_the_results": {"notes": ["VASP then ran DD-RSH-CAM on two of the defect's structures and on the perfect cell, with the atoms held. Those are the states that were stable in r²SCAN or might become so, and the hybrid hasn't tested any other charge. The valence-band top is the perfect cell's highest level, moved by r²SCAN's step from its k-point to the true top, and the gap of 1.1 eV is DD-RSH-CAM's by our DFT code. DD-RSH-CAM's share of exact exchange falls from 100% at short range to 12% at long range, which is the inverse of the crystal's electronic permittivity, and is half way between at 0.4 Å.", "As the Fermi level rises through the gap, the defect's charge goes from 0 to −1. (0/−1) is shallow: no deeper state of its hole was found, and a hydrogen-like model with a calculated band mass of 0.38 free-electron masses binds it by roughly 0.036 eV. No positive state was found to be stable in the gap.", "Counting from the valence-band top, the study from r²SCAN+rVV10's energies, in HSE06's gap of 0.9 eV, has (0/−1) shallow, about 0.036 eV from the valence-band top by a hydrogen-like model.", "At a charge of −1, it has 3 S at 2.50 Å and 1 As at 2.60 Å, where Cd had 3 S at 2.59 Å and 1 As at 2.61 Å.", "In DD-RSH-CAM some of the charge is in a band at a charge of 0, so that state is left out.", "These further numbers aren't settled. A state at a charge of 0 isn't counted, since some of the charge is in a band. If it is counted, then by DD-RSH-CAM's own states, at 0 and −1, (0/−1) lies 0.11 eV above the valence-band top. The energy of so spread a hole depends on the cell. At its one k-point, the perfect crystal's highest filled level lies 0.30 eV below the valence-band top, and the hole gains up to 0.20 eV by exchange with itself.", "The remaining notes are on the crystal's structure and ground state.", "At its size, the gap in r²SCAN+rVV10 is typically 20 to 40% too narrow, by our tests, and can be under half the real one."]}, "run_times": {"this_property": ["Our DFT code, r²SCAN DFPT permittivity and Born charges with their ground state (4 atoms, 392 k-points, further k-points of its own for the field's response): 1.8 min on 4 vCPUs (Intel Xeon 6975P-C).", "Our DFT code, RPA@r²SCAN dielectric matrix at one q-point with its ground state (4 atoms, 4 k-points, 957 empty bands, 150 eV screening cutoff): 7 s on 16 vCPUs (AMD EPYC).", "Our DFT code, DD-RSH-CAM single point (4 atoms, 196 k-points): 33 s on 16 vCPUs (Intel Xeon).", "Our DFT code, DD-RSH-CAM's screened stand-in single point with band energies (4 atoms, 196 k-points, bands at 1 k-point): 58 s on 16 vCPUs (AMD EPYC).", "Our DFT code, r²SCAN single point, 2 runs (4 atoms): 3 s (108 k-points) and 4 s (392 k-points) on 4 vCPUs.", "Our DFT code, r²SCAN single point with band energies, 4 runs (4 atoms, 242 k-points): from 5 s (bands at 19 k-points) to 9 s (bands at 150 k-points) on 4 vCPUs (Intel Xeon), summing to 28 s.", "Our DFT code, HSE06 single point with band energies (4 atoms, 196 k-points, bands at 1 k-point): 35 s on 16 vCPUs (AMD EPYC).", "Our DFT code, r²SCAN single point with band energies (4 atoms, 196 k-points, bands at 4 k-points): 7 s on 4 vCPUs (AMD EPYC).", "Our DFT code, r²SCAN DFPT Γ-point phonons, permittivity and Born charges with their ground state (4 atoms, 392 k-points, further k-points of its own for the field's response): 40 s on 16 vCPUs (AMD EPYC).", "pydefect, finite-size charge corrections, 9 runs: 2 to 3 s each on 4 vCPUs (AMD EPYC), summing to 19 s.", "Its runs, timed or not, include those on the perfect crystal, and the semilocal search for the defect's structures."]}}